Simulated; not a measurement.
{"formula": "MgS2O7", "space_group": "P-1", "property": "point defect", "of": {"defect": "C on O's site", "site": ["O", "2i", 0.2175, 0.5245, 0.8624]}, "method": {"name": "HSE06 supercell at one k-point, with the atoms held where r²SCAN left them after a search in PBEsol, and corrected for its size", "program": "VASP 6.6.1, with our DFT code for the band gap and the permittivities, and pydefect 0.10.1 for the correction"}, "notes": ["The remaining notes are on the crystal's structure and ground state.", "The gap in r²SCAN is typically 20 to 30% too narrow, by our tests."], "caution": "Some of these results are doubtful; see the notes after them.", "structure": {"cell": {"a": 4.912, "b": 6.978, "c": 8.241, "alpha": 92.39, "beta": 94.72, "gamma": 105.92}, "sites": [["Mg", "1a", 0, 0, 0], ["Mg", "1h", 0.5, 0.5, 0.5], ["S", "2i", 0.0032, 0.6427, 0.2661], ["S", "2i", 0.3689, 0.7506, 0.811], ["O", "2i", 0.0885, 0.8072, 0.1643], ["O", "2i", 0.1597, 0.3208, 0.6034], ["O", "2i", 0.159, 0.8596, 0.8199], ["O", "2i", 0.2175, 0.5245, 0.8624], ["O", "2i", 0.2308, 0.5571, 0.3155], ["O", "2i", 0.3969, 0.1894, 0.0633], ["O", "2i", 0.4464, 0.7294, 0.6469]], "relaxed_in": "r²SCAN", "starting_structure": "a calculated one from the Materials Project"}, "values": {"host_band_gap_eV": 7.86, "stable_charges": [2, 1, 0, -1, -2], "transition_levels": [{"charges": "+2/+1", "above_valence_band_eV": 1.89, "below_conduction_band_eV": 5.98}, {"charges": "+1/0", "above_valence_band_eV": 2.99, "below_conduction_band_eV": 4.88}, {"charges": "0/-1", "above_valence_band_eV": 4.23, "below_conduction_band_eV": 3.64}, {"charges": "-1/-2", "above_valence_band_eV": 6.34, "below_conduction_band_eV": 1.52}]}, "ground_state": {"method": "r²SCAN", "program": "our DFT code", "energy_above_hull_meV_per_atom": 0, "magnetic_order": "none"}, "notes_on_the_results": {"notes": ["Charges from +2 to −2 were calculated, in a supercell of 60 atoms whose images lie 9.6 Å apart. There, at one mean-value k-point, away from Γ, VASP relaxed 19 defect structures with PBEsol, and then, with r²SCAN, the best at each charge that the defect held. A relaxation stops, often at its first step in the second functional, once it is predicted to gain under 4 meV more in the first or 8 meV in the second, and that gain is counted. One that runs out of steps may have up to 50 meV left. The size correction (after Kumagai and Oba) uses a static permittivity of 3.8 to 5.1 by axis. Of three sites it is on the one that is lowest at a charge of −2, by 1.62 and 1.71 eV in PBEsol. Its other charges were started only there, and on another site its levels may differ. Of the seven sites that O has, only three were calculated.", "VASP then ran HSE06 on five of the defect's structures and on the perfect cell, with the atoms held. Those are the states that were stable in r²SCAN or might become so, and the hybrid hasn't tested any other charge. The valence-band top is the perfect cell's highest level, moved by r²SCAN's step from its k-point to the true top, and the gap of 7.9 eV is HSE06's by our DFT code.", "As the Fermi level rises through the gap, the defect's charge goes from +2 to +1, then 0, then −1, then −2. (+2/+1) lies 1.89 eV above the valence-band top and 5.98 eV below the conduction-band bottom. (+1/0) lies 2.99 eV above the valence-band top and 4.88 eV below the conduction-band bottom. (0/−1) lies 4.23 eV above the valence-band top and 3.64 eV below the conduction-band bottom. (−1/−2) lies 6.34 eV above the valence-band top and 1.52 eV below the conduction-band bottom.", "Counting from the valence-band top, the study from r²SCAN's energies, in the same gap, has (+2/+1) at 1.78 eV; (+1/0) at 2.79 eV; (0/−1) at 4.42 eV; (−1/−2) at 6.37 eV.", "At a charge of −2, it has 2 S at 1.60 Å, where O had 2 S at 1.64 Å. At a charge of −1, with one unpaired electron and 67% of the atoms' spin on one C, it has 2 S at 1.68 Å, where O had 2 S at 1.64 Å. At a charge of 0, it has 1 O at 1.15 Å, where O had 2 S at 1.64 Å (of which 2 S are now 2.82 to 2.87 Å away), and lies 2.0 Å off the site, and one S atom has moved 1.5 Å off its site. At a charge of +1, with one unpaired electron and 78% of the atoms' spin on one C, one O and one S, it has 1 O at 1.17 Å, where O had 2 S at 1.64 Å (of which 2 S are now 1.93 to 3.24 Å away), and lies 0.9 Å off the site, and one S atom has moved 1.8 Å away from the defect's site. At a charge of +2, it has 1 O at 1.13 Å, where O had 2 S at 1.64 Å (of which 2 S are now 1.96 to 3.45 Å away), and lies 1.0 Å off the site, and one S atom has moved 1.9 Å away from the defect's site.", "At a charge of −1, HSE06 leaves a force of 0.9 eV/Å, net of any in the perfect cell, on an atom, so that state might gain up to some tenths of an eV by relaxing.", "At a charge of 0 it has moved so far that it is really an interstitial beside a vacancy. Only the nearest neighbours are listed, so longer bonds may be left out.", "In the study in r²SCAN, the last electron at a charge of −1 and −2 is bound hardly more deeply, if at all, than one that traps itself in the perfect crystal, which gains 3.31 eV with its self-interaction avoided. So it may belong or pass to the host, and those charges may not be stable. HSE06 often makes so wide a gap too narrow, by a few tenths of an eV or, in the widest, by over 2 eV, so levels may lie further from one edge or both than is given, and one just inside the true gap may be missed."], "on_the_method": {"known_error": "Only two deep acceptors' levels were checked, which were 0.06 and 0.13 eV deeper than measured."}}, "run_times": {"this_property": ["Our DFT code, r²SCAN single point (20 atoms, 40 k-points): 12 s on 4 vCPUs (Intel Xeon 6975P-C).", "Our DFT code, HSE06 single point (20 atoms, 24 k-points): 55 s on 16 vCPUs (Intel Xeon).", "Our DFT code, r²SCAN single point with band energies (20 atoms, 72 k-points, bands at 4 k-points): 14 s on 4 vCPUs (AMD EPYC 9R45).", "Our DFT code, r²SCAN DFPT Γ-point phonons, permittivity and Born charges with their ground state (20 atoms, 40 k-points, further k-points of its own for the field's response): 4 s on one H100 GPU.", "pydefect, finite-size charge corrections, 25 runs: 1 to 4 s each on 4 vCPUs, summing to 54 s.", "Its runs, timed or not, include those on the perfect crystal, and the semilocal search for the defect's structures."]}}